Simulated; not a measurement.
{"formula": "HfN", "space_group": "Fm-3m", "property": "the elastic constants, and the bulk, shear and Young's moduli", "method": {"name": "small strains, starting from the crystal as relaxed in r²SCAN+D4", "program": "our DFT code", "run_in": "r²SCAN+D4", "as_run": ["Our DFT code strained the relaxed crystal, in r²SCAN+D4."], "in_general": "The cell is strained slightly along each independent direction, its atoms are relaxed, and the elastic constants are read from the stresses, in the ground state's own method and magnetic order. The moduli are Hill's means for a dense polycrystal at 0 K. They say how a perfect crystal gives at first, and nothing of when it yields or breaks. Our DFT code, VASP or ABINIT gives the forces and stresses, and our own scripts fit the constants to them. Outside our DFT code they also relax the atoms, and they correct VASP's stress for its cutoff."}, "notes": ["Our DFT code strained the relaxed crystal, in r²SCAN+D4."], "structure": {"cell": {"a": 4.516}, "sites": [["Hf", "4a", 0, 0, 0], ["N", "4b", 0.5, 0.5, 0.5]], "relaxed_in": "r²SCAN+D4", "starting_structure": "a measured one from the Crystallography Open Database"}, "values": {"bulk_modulus_in_GPa": 286, "shear_modulus_in_GPa": 168, "Young's_modulus_in_GPa": 421}, "notes_on_the_results": {"notes": ["Elastic constants in GPa (atoms relaxed under strains of about 2%): C₁₁ = 621, C₁₂ = 119, C₄₄ = 127.", "A polycrystal, by Hill's mean: bulk modulus 286 GPa, shear modulus 168 GPa, Young's modulus 421 GPa, Poisson's ratio 0.26.", "A scan of these strained cells with the program dftd4 found no sharp step in D4."]}, "run_times": {"this_calculation": ["Our DFT code, r²SCAN+D4 relaxation in a fixed cell for the elastic constants, 2 runs (2 atoms, 26×26×26 k-mesh, 1 step): 12 to 14 s each on 16 vCPUs (Intel Xeon).", "Our DFT code, r²SCAN+D4 relaxation in a fixed cell for the elastic constants (2 atoms, 26×26×26 k-mesh, 1 step): 5 s on 4 vCPUs (AMD EPYC).", "dftd4, D4 dispersion coefficients under strain (2 atoms): 1 s on 4 vCPUs (AMD EPYC).", "Together these used 7.3 vCPU-minutes."]}}